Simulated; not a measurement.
{"formula": "Ba7SiN6", "space_group": "Pbcn", "property": "orbital make-up of the electronic states", "method": {"name": "r²SCAN, with Löwdin's projections of the states", "program": "our DFT code", "known_error": "In our tests on 61 crystals, our DFT code and VASP agreed within 0.05 eV on a centre and 1 point on a share nine times in ten, but another choice of orbitals often changes a share by 10 to 60% of itself, and typically moves a centre by 0.1 eV, or by 0.3 for an early metal's d and 0.7 for a metal's p."}, "notes": ["Our DFT code projects the states on free atoms' orbitals, made orthogonal by Löwdin's method, and our own script averages over energy, so counts and shares are approximate.", "A shell's centre is the mean energy of the middle 80% of its filled states, over all its element's atoms, and its marks are the means around their 10% and 90% points. Its count includes its share of the bonds, so a formally empty shell has one too.", "Energies are from the valence-band top, and states are counted down to −12 eV, or −17 for Ba 5p. A shell may have gaps between its marks, so its centre is a mean and needn't be a level. Weight in a distant band can pull a mark far out, and the centre too.", "The shares of the highest filled and the lowest empty state are means over any states that are degenerate with them. Those within 0.3 eV can differ, since a flatter band nearby can outweigh that state.", "The rest of the states lies in shells that aren't named, such as most elements' outer s, or in no orbital, as between the atoms. At the lowest empty state it is so large that the named shells are a poor description. Most metals' empty p shells aren't projected on, so their neighbours' counts and shares take in part of that weight.", "The empty d shell of Ba is projected on for the shares, and not for the counts.", "The d shell of Ba is wide enough to take in part of the neighbours' states, so its weight in the filled states can be too high.", "These states are calculated without spin–orbit coupling, which would split Ba 5p.", "The remaining notes are on the crystal's structure and ground state.", "The gap in r²SCAN is typically 20 to 30% too narrow, by our tests."], "caution": "Some of these results are doubtful; see the notes after them.", "structure": {"cell": {"a": 12.306, "b": 6.896, "c": 14.204}, "sites": [["Ba", "4c", 0, 0.0739, 0.25], ["Ba", "8d", 0.0386, 0.2447, 0.5183], ["Ba", "8d", 0.2102, 0.3978, 0.1328], ["Ba", "8d", 0.2211, 0.3526, 0.8735], ["Si", "4c", 0, 0.5891, 0.25], ["N", "8d", 0.0404, 0.4391, 0.3477], ["N", "8d", 0.1117, 0.2586, 0.7132], ["N", "8d", 0.1632, 0.112, 0.0043]], "relaxed_in": "r²SCAN", "starting_structure": "a calculated one from the Materials Project"}, "values": {"filled_shells": {"Ba 5p": {"electrons_per_atom": 5.9, "centre_eV": -12.65, "lower_mark_eV": -14.1, "upper_mark_eV": -11.4}, "Si 3p": {"electrons_per_atom": 1.3, "centre_eV": -3.95, "lower_mark_eV": -11.5, "upper_mark_eV": -2.5}, "N 2p": {"electrons_per_atom": 4.7, "centre_eV": -1.19, "lower_mark_eV": -3.2, "upper_mark_eV": -0.3}}, "shares_within_0.3_eV_of_the_valence_band_top_percent": {"N 2p": 79, "Ba 5d": 13, "the rest": 8}, "shares_within_0.3_eV_of_the_conduction_band_bottom_percent": {"Ba 5d": 67, "N 2p": 10, "the rest": 23}, "shares_of_the_highest_filled_state_percent": {"N 2p": 85, "Ba 5d": 8, "the rest": 7}, "shares_of_the_lowest_empty_state_percent": {"Ba 5d": 36, "N 2p": 5, "the rest": 59}}, "ground_state": {"method": "r²SCAN", "program": "our DFT code", "energy_above_hull_meV_per_atom": 43, "magnetic_order": "none"}, "notes_on_the_results": {"notes": ["What a shell has below the lowest energy that is counted, as in the 2s bands of N, O and F, is left out, so its count can be short. That limit may run through a band here, so the marks and centres of Si 3p may depend on it.", "The highest energy at which Ba 5p holds most of the states is −11.23 eV, and the next band begins 0.40 eV above that."]}, "run_times": {"this_property": ["Our DFT code, r²SCAN single point with density of states, 2 runs (56 atoms, 36 k-points, 160-point k-mesh for the density of states): 5.2 to 5.8 min each on 16 vCPUs (Intel Xeon).", "Of these, the runs added for the analysis of the shells (methods run: r²SCAN) used 83 vCPU-minutes.", "Of these, the runs added for the analysis of the band edges (methods run: r²SCAN) used 94 vCPU-minutes.", "A calculation may also rest on runs that weren't added for it."]}}